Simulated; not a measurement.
{"formula": "Cs2SnI6", "space_group": "Fm-3m", "property": "quasiparticle band gap", "method": {"name": "G₀W₀ from HSE06, without phonons or spin–orbit coupling, but for the values that name the coupling", "program": "dft", "known_error": "In our tests on six crystals whose gaps in r²SCAN are too narrow to start from, G₀W₀ from HSE06 without spin–orbit coupling was 0.1 to 0.5 eV wider than the measured gap."}, "notes": ["For the gap with spin–orbit coupling, each band edge is moved as the coupling moves it in r²SCAN.", "Excitons absorb light below this gap: in our calculations on halides by 0.1 eV in a network with a narrow gap, as in PbI₂, and by 0.5 to 2.3 eV where the gap is wide or the complexes are separate, as in NaCl, LiF and Cs₂TiBr₆.", "The DFT code gives the quasiparticle levels, and our own scripts extrapolate them in plane waves and k-points and interpolate them onto a denser mesh of k-points."], "caution": "Some of these results are doubtful; see the notes after them.", "values": {"band_gap_eV": 1.77, "gap_type": "direct, or nearly so", "valence_top_at": "Γ", "conduction_bottom_at": "Γ", "least_direct_gap_eV": 1.77, "numerical_error_eV": 0.07, "quasiparticle_weight_at_valence_top": 0.77, "quasiparticle_weight_at_conduction_bottom": 0.8, "gap_between_the_same_states_in_HSE06_eV": 0.78, "gap_between_the_same_states_with_bare_exchange_eV": 5.9, "band_gap_with_spin_orbit_eV": 1.68, "least_direct_gap_with_spin_orbit_eV": 1.68}, "structure": {"cell": {"a": 11.613}, "sites": [["Cs", "8c", 0.25, 0.25, 0.25], ["Sn", "4a", 0, 0, 0], ["I", "24e", 0.2474, 0, 0]], "relaxed_in": "r²SCAN+rVV10", "starting_structure": "a measured one from the Crystallography Open Database"}, "ground_state": {"method": "r²SCAN+rVV10", "program": "dft", "energy_above_hull_meV_per_atom": 0, "band_gap_eV": 0.26, "band_gap_with_spin_orbit_eV": 0.18, "magnetic_order": "none"}, "notes_on_the_results": {"notes": ["Other k-points, in another valley or along a flat band, lie so near an edge in energy that whether the gap is direct is too close to tell. Taken at face value, the valence band is 0.02 eV lower at X than at Γ.", "On 27 k-points, with the screening and the empty bands cut off at 100 eV, G₀W₀'s gap is an unconverged 1.66 eV. Extrapolating the mesh, from 16 and 27 points, changes that by +0.06 eV. Extrapolating the basis, by runs with harder PAW files and cutoffs of up to 260 eV on a coarser mesh, and by a remainder that is fitted to higher cutoffs in small cells, changes it by +0.05 eV. The numerical error is about ±0.07 eV, mostly from the k-mesh.", "With the coupling, r²SCAN's least direct gap is 0.21 eV. Its bands are taken not to be inverted, since the states on the gap's two sides don't exchange their weights on the elements."]}, "run_times": {"this_property": ["G₀W₀@HSE06 quasiparticle energies with their ground state, 2 runs (9 atoms, 956 bands, 100 eV screening cutoff): 25 s (1 k-point) and 1.7 min (16 k-points) on 4 vCPUs (Intel Xeon).", "G₀W₀@HSE06 quasiparticle energies with their ground state, 4 runs (9 atoms): from 31 s (1 k-point, 1,028 bands, 105 eV screening cutoff) to 72 s (1 k-point, 3,799 bands, 260 eV screening cutoff) on 16 vCPUs, summing to 3.3 min.", "r²SCAN+rVV10 single point with band energies (9 atoms, 4×4×4 k-mesh, bands at 4 k-points): 8 s on 4 vCPUs (Intel Xeon).", "r²SCAN single point, 2 runs (9 atoms): 6 s (3×3×3 k-mesh) and 17 s (5×5×5 k-mesh) on 4 vCPUs (Intel Xeon).", "r²SCAN single point with band energies, 3 runs (9 atoms, 4×4×4 k-mesh): from 7 s (bands at 2 k-points) to 14 s (bands at 32 k-points) on 4 vCPUs (Intel Xeon), summing to 34 s.", "r²SCAN+SOC single point with band energies, 2 runs (9 atoms, 4×4×4 k-mesh): 16 s (bands at 9 k-points) and 29 s (with a search for the band edges over many further k-points) on 16 vCPUs (Intel Xeon).", "Together these used 77 vCPU-minutes."]}}